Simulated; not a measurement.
{"formula": "YbPtAl", "space_group": "Pnma", "property": "plasma frequency and Fermi velocity", "method": {"name": "r²SCAN", "program": "The DFT code and BoltzTraP2 26.3.1", "known_error": "In our tests on 28 metals, its plasma frequencies missed the measured ones by 13% in the median and were mostly too high, most of all in the magnets Fe and FeSn, at 1.7 and 2.6 times the measured."}, "notes": ["BoltzTraP2 interpolated the bands from 2700 irreducible k-points. The sums over the Fermi surface are at 300 K, without spin–orbit coupling. The plasma frequency is Drude's, unscreened. All electrons are taken to have one mean free path λ, which isn't calculated. Correlations that make electrons heavier are left out.", "The remaining notes are on the crystal's structure and ground state.", "r²SCAN binds trivalent Yb too weakly, by about 0.6 eV for each Yb atom beyond its usual error, and divalent YbCl₂ by 0.4, in our tests against measurement. It also puts Yb's filled 4f levels too high, which narrows the gap of a compound of divalent Yb or closes it."], "caution": "The crystal's structure or ground state is in some doubt; see the notes after the results.", "values": {"plasma_frequency_eV": 3.09, "rms_fermi_velocity_1e5_m_per_s": 2.74, "resistivity_times_mean_free_path_1e-16_ohm_m2": 15.5, "lowest_plasma_frequency_eV": 1.98, "highest_plasma_frequency_eV": 3.83, "resistivity_times_mean_free_path_along_best_axis_1e-16_ohm_m2": 9.79, "resistivity_times_mean_free_path_along_worst_axis_1e-16_ohm_m2": 37.2}, "structure": {"cell": {"a": 6.96, "b": 4.273, "c": 7.803}, "sites": [["Yb", "4c", 0.0279, 0.25, 0.1776], ["Pt", "4c", 0.2781, 0.25, 0.8795], ["Al", "4c", 0.1419, 0.25, 0.5627]], "relaxed_in": "r²SCAN", "starting_structure": "a calculated one from the Materials Project"}, "ground_state": {"method": "r²SCAN", "program": "dft", "energy_above_hull_meV_per_atom": 0, "magnetic_order": "none"}, "notes_on_the_results": {"notes": ["The plasma frequency is 3.83 eV along b, 3.18 along a and 1.98 along c, with a root mean square of 3.09. On their own k-mesh, these sums have 0.94 states per eV and atom at the Fermi level.", "The resistivity times λ is 9.79 × 10⁻¹⁶ Ω m² along b, 15.4 along a and 37.2 along c, with a harmonic mean of 15.5.", "The remaining notes are on the crystal's structure and ground state.", "Learned potentials relaxed some other structures of this formula and put them higher, and DFT didn't calculate them, so one may still be lower.", "Spin–orbit coupling takes the ground state's density of states at the Fermi level from 0.93 to 1.82 per eV per atom. So large a change may come from a sharp peak, and is then unreliable."]}, "run_times": {"this_property": ["r²SCAN single point with band energies, 13 runs (12 atoms, 224 k-points): from 20 s (bands at 69 k-points) to 78 s (bands at 675 k-points) on 16 vCPUs (AMD EPYC), summing to 9.7 min.", "BoltzTraP2, band interpolation and Boltzmann transport, 5 runs (12 atoms, 34 bands): from 9 s (69 irreducible k-points) to 68 s (2,700 irreducible k-points) on 4 vCPUs (AMD EPYC), summing to 2.0 min.", "Together these used 2.7 vCPU-hours."]}}